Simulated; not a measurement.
{"formula": "K2BeO2", "space_group": "P2_1/c", "property": "elastic stiffness", "method": {"name": "r²SCAN, from the stresses under strains of about 1% with the atoms relaxed, at 0 K", "program": "dft", "known_error": "In our tests of r²SCAN on semiconductors and insulators without moments, the bulk modulus was typically 6% from the measured one (167 crystals), and the shear modulus 4%, mostly too high (57)."}, "notes": ["The constants are the independent ones, in Voigt's notation, with x along a and y in the plane of a and b.", "The first three moduli are a polycrystal's, as Hill's means of Reuss's and Voigt's bounds, and they give the sound speeds and the Debye temperature. The hydrostatic bulk modulus is a single crystal's, in the limit of zero pressure. The minimum conductivity is Cahill's estimate of what vibrations alone would carry in the same solid fully disordered, at high temperature, and isn't the crystal's.", "An elastically stable crystal can still have unstable vibrations.", "The remaining notes are on the crystal's structure and ground state.", "The gap in r²SCAN is typically 20 to 30% too narrow, by our tests."], "caution": "The crystal's structure or ground state is in some doubt; see the notes after the results.", "values": {"bulk_modulus_GPa": 39.7, "shear_modulus_GPa": 13.5, "young_modulus_GPa": 36.5, "poisson_ratio": 0.35, "elastically_stable": true, "elastic_constants_GPa": {"C11": 73.0, "C12": 38.1, "C13": 24.0, "C22": 50.3, "C23": 31.7, "C33": 58.4, "C44": 22.1, "C55": 10.4, "C66": 13.4, "C15": -2.9, "C25": -6.7, "C35": -3.1, "C46": -5.4}, "density_g_per_cm3": 2.49, "hydrostatic_bulk_modulus_GPa": 38.4, "bulk_modulus_bounds_GPa": [38.4, 41.0], "shear_modulus_bounds_GPa": [12.0, 15.0], "universal_anisotropy_index": 1.3, "bulk_over_shear_modulus": 2.93, "young_moduli_along_x_y_z_GPa": [43.6, 21.3, 38.3], "linear_compressibilities_along_x_y_z_per_TPa": [4.92, 11.9, 9.28], "longitudinal_sound_speed_km_per_s": 4.82, "transverse_sound_speed_km_per_s": 2.33, "mean_sound_speed_km_per_s": 2.62, "debye_temperature_K": 310, "minimum_lattice_thermal_conductivity_W_per_m_K": 0.83}, "structure": {"cell": {"a": 7.078, "b": 5.706, "c": 10.61, "beta": 132.14}, "sites": [["K", "4e", 0.1607, 0.0624, 0.2573], ["K", "4e", 0.2504, 0.6603, 0.1107], ["Be", "4e", 0.3998, 0.084, 0.0243], ["O", "4e", 0.2499, 0.2029, 0.058], ["O", "4e", 0.3265, 0.6392, 0.4088]], "relaxed_in": "r²SCAN", "starting_structure": "a calculated one from the Materials Project"}, "ground_state": {"method": "r²SCAN", "program": "dft", "energy_above_hull_meV_per_atom": 1, "magnetic_order": "none"}, "notes_on_the_results": {"notes": ["The remaining notes are on the crystal's structure and ground state.", "Learned potentials relaxed some other structures of this formula and put them higher, and DFT didn't calculate them, so one may still be lower."]}, "run_times": {"this_property": ["r²SCAN relaxation in a fixed cell for the elastic constants, 9 runs (20 atoms, 75 k-points): from 12 s to 24 s (both of those: 5 steps) on 16 vCPUs (AMD EPYC), summing to 2.5 min."]}}